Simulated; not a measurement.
{"material": "amorphous Zr₇₂Ta₂₈ oxide", "nominal_atomic_percent": {"O": 68.15, "Ta": 8.92, "Zr": 22.93}, "how_its_cells_were_made": "The learned potential PET-MAD-S 1.6 cooled 6 melts of about 100 atoms (starting temperature 4000 to 4500 K) at 87 to 98 K/ps, with its pressure corrected to DFT's, to 45% of their starting temperature, and then to 300 K in a few ps. VASP, in r²SCAN+rVV10 without spin, then relaxed each glass's atoms and volume at 0 K. Springs kept the hot anions from pairing. So fast a quench leaves more disorder than a real glass has, and the composition may really crystallise or unmix.", "cell": "Number 6 of 6. One cell's values scatter about the glass's.", "atoms_in_the_cell": {"O": 71, "Ta": 10, "Zr": 23}, "structure": {"method": "A learned potential's quench, last relaxed in r²SCAN+rVV10 by our DFT code.", "cubic_cell_side_angstrom": 11.056, "positions_angstrom": {"O": [[10.09, 1.21, 3.5], [5.42, 3.42, 0.94], [0.05, 5.6, 10.09], [5.16, 10.08, 7.26], [2.88, 9.77, 8.33], [7.19, 6.77, 5.87], [5.16, 7.99, 2.1], [3.31, 6.45, 8.26], [6.82, 2.16, 9.86], [9.4, 0.85, 0.23], [8.2, 8.69, 1.56], [5.5, 0.53, 4.53], [8.61, 3.73, 0.34], [0.95, 7.44, 4.36], [0.0, 2.83, 10.83], [10.94, 6.26, 2.28], [4.36, 0.7, 9.62], [5.47, 7.57, 8.02], [0.82, 5.8, 6.96], [7.27, 9.09, 4.29], [1.5, 0.5, 10.67], [10.23, 9.1, 3.36], [4.49, 1.05, 1.01], [1.81, 4.11, 8.39], [3.11, 10.55, 2.96], [0.83, 10.53, 1.8], [10.19, 9.18, 6.29], [8.32, 3.25, 8.02], [8.99, 6.36, 0.7], [2.18, 7.43, 10.3], [2.46, 7.67, 2.28], [3.13, 0.05, 5.96], [6.71, 5.43, 8.28], [11.03, 2.87, 6.0], [0.78, 4.4, 4.32], [6.24, 4.11, 3.39], [8.21, 0.45, 5.71], [3.65, 5.15, 2.83], [4.05, 2.77, 3.26], [10.95, 8.5, 0.02], [2.98, 9.5, 0.34], [3.75, 5.7, 0.13], [0.89, 10.54, 4.7], [5.88, 4.11, 5.9], [5.3, 6.13, 4.47], [4.8, 8.67, 5.18], [10.67, 3.15, 2.12], [9.15, 9.32, 9.46], [2.18, 1.26, 7.89], [7.59, 7.48, 9.72], [7.69, 9.18, 7.21], [5.04, 7.9, 10.59], [9.27, 6.86, 7.79], [8.63, 0.78, 8.31], [0.22, 10.33, 8.52], [10.57, 2.34, 8.48], [7.3, 6.57, 2.9], [3.31, 2.88, 5.57], [2.01, 1.85, 1.89], [10.5, 0.48, 6.5], [0.45, 7.72, 8.58], [1.56, 4.71, 1.46], [9.45, 6.49, 4.74], [8.59, 3.34, 5.45], [4.94, 3.85, 9.21], [2.95, 5.35, 5.23], [8.76, 4.49, 3.05], [1.89, 8.48, 6.41], [6.35, 5.73, 0.24], [3.07, 2.87, 10.62], [5.34, 1.7, 7.27]], "Ta": [[4.44, 4.28, 4.49], [5.08, 2.29, 10.51], [7.4, 7.26, 7.66], [2.83, 0.21, 1.13], [3.52, 7.51, 0.65], [9.34, 10.15, 7.89], [4.03, 0.48, 7.8], [9.45, 2.13, 6.88], [5.87, 7.77, 3.85], [1.48, 6.12, 8.82]], "Zr": [[3.82, 8.37, 7.08], [10.53, 4.76, 0.88], [1.72, 4.0, 6.22], [3.69, 1.01, 4.28], [9.82, 10.64, 4.62], [1.32, 9.22, 3.24], [1.73, 5.88, 3.27], [3.22, 3.61, 1.5], [9.02, 2.26, 9.99], [10.81, 7.26, 6.04], [10.95, 1.28, 1.37], [9.3, 7.36, 2.71], [9.73, 7.38, 9.96], [5.1, 6.03, 9.47], [1.28, 9.35, 10.02], [7.51, 5.09, 4.69], [6.34, 3.45, 7.78], [1.43, 2.35, 9.44], [7.15, 4.5, 1.56], [10.16, 3.28, 4.01], [6.9, 7.67, 0.59], [6.52, 10.33, 5.69], [1.31, 10.43, 6.76]]}}, "density": {"method": "The volume that VASP's r²SCAN+rVV10 gave after the learned potential's quench.", "known_error": "It was 4% from the measured density (root mean square) in 45 oxide glasses and dense films.", "g_per_cm3": 6.2}, "thermal_conductivity": {"method": "Calculated by the harmonic theory of Allen and Feldman, in r²SCAN+rVV10 without spin, by our plane-wave PAW DFT code. That relaxed the cell's atoms again at its volume, to 0.003 eV/Å, and found its force constants by perturbation theory, at 500 eV and Γ. They were interpolated to 4×4×4 wavevectors, with the long-ranged forces of the Born charges. A mode's diffusivity sums its couplings to the others by the heat flux, and we gave that sum's delta function a Gaussian's standard deviation of 1.1 meV, which is four spacings of the lower half of the modes. The modes have Bose–Einstein statistics, and the structure is frozen at every temperature. Anharmonicity, the long free paths of sound waves, any electrons' heat and a film's interfaces are left out.", "known_error": "It usually reads low, and it failed its check on films. For about 55 bulk oxide glasses at room temperature, it gave a median 0.8 of the measured value, and 0.65 to 1.1 for eight in ten. About a quarter of those were measured as diffusivities, which we multiplied by our own heat capacities. For 19 oxide and nitride films the median was 0.8 too, but that range was 0.5 to 1.6, and it predicted the changes between one laboratory's films no better than assuming none. In–Zn and In–Ga–Zn oxides read 0.45 to 0.75, and no oxide of Hf or Zr could be checked. Other temperatures are nearly unchecked, and the cold values can be much lower still, as Si₃N₄'s was at 100 K.", "at_300_k_w_per_m_k": 0.887, "along_x_y_and_z_at_300_k_w_per_m_k": [0.923, 0.824, 0.915], "by_temperature_w_per_m_k": {"100 K": 0.427, "150 K": 0.603, "200 K": 0.731, "250 K": 0.822, "300 K": 0.887, "400 K": 0.968, "500 K": 1.01, "600 K": 1.04}}, "dielectric_response": {"method": "Perturbation theory in r²SCAN+rVV10 by our DFT code, on a shifted 2×2×2 mesh, with the ions' part from the harmonic modes at Γ. One soft mode can dominate that part in a cell.", "known_error": "These weren't themselves checked against measurements. In 356 oxide cells both constants were a median 2% above those of a method in VASP, whose static constant erred by about 25% against measured oxides. That one was 1.6 to 1.8 times too high for five of nine films with much La or Zr, and only 0.4 to 0.6 of the four highest measured constants, those of Nb₂O₅, SrTa₂O₆, LaLuO₃ and a bismuth borate.", "electronic_dielectric_constant": 4.54, "static_dielectric_constant": 21.8, "mean_born_charges_e": {"O": -2.55, "Ta": 6.18, "Zr": 5.18}}, "run_times": ["r²SCAN+rVV10 relaxation, perturbation theory with a field and Allen–Feldman sums in our DFT code (104 atoms): 572 s on 16 vCPUs (AMD EPYC)."]}